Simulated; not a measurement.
{"formula": "Ni2PdPt2", "space_group": "C2/m", "property": "plasma frequency and Fermi velocity", "method": {"name": "r²SCAN", "program": "The DFT code and BoltzTraP2 26.3.1", "known_error": "In our tests on 28 metals, its plasma frequencies missed the measured ones by 13% in the median and were mostly too high, most of all in the magnets Fe and FeSn, at 1.7 and 2.6 times the measured."}, "notes": ["BoltzTraP2 interpolated the bands from 6298 irreducible k-points. The sums over the Fermi surface are at 300 K, without spin–orbit coupling. The plasma frequency is Drude's, unscreened. All electrons are taken to have one mean free path λ, which isn't calculated. Correlations that make electrons heavier are left out.", "These are the figures of the magnetic order that is given, and can change much with that order.", "The remaining notes are on the crystal's structure and ground state.", "r²SCAN can give a metal moments that are too large, or that the real one lacks, and can choose the wrong order."], "structure": {"cell": {"a": 8.413, "b": 3.803, "c": 5.856, "beta": 133.52}, "sites": [["Ni", "4i", 0.4069, 0, 0.2117], ["Pd", "2a", 0, 0, 0], ["Pt", "4i", 0.2004, 0, 0.6156]], "relaxed_in": "r²SCAN", "starting_structure": "a calculated one from the Alexandria database"}, "values": {"plasma_frequency_eV": 5.1, "rms_fermi_velocity_1e5_m_per_s": 3.94, "resistivity_times_mean_free_path_1e-16_ohm_m2": 9.12, "lowest_plasma_frequency_eV": 4.89, "highest_plasma_frequency_eV": 5.33, "resistivity_times_mean_free_path_along_best_axis_1e-16_ohm_m2": 8.41, "resistivity_times_mean_free_path_along_worst_axis_1e-16_ohm_m2": 10.4, "spin_polarisation_of_current_percent": 17}, "ground_state": {"method": "r²SCAN", "program": "dft", "energy_above_hull_meV_per_atom": 49, "magnetic_order": "ferromagnetic"}, "notes_on_the_results": {"notes": ["The plasma frequency is 5.33 eV at 2° from c, 5.06 along b and 4.89 at 2° from the normal to the bc plane, with a root mean square of 5.10.", "The resistivity times λ is 8.41 × 10⁻¹⁶ Ω m² at 7° from c, 8.82 along b and 10.4 at 7° from the normal to the bc plane, with a harmonic mean of 9.12.", "The mean plasma frequency is 3.90 eV for the majority spin and 3.29 eV for the minority spin, which add in squares. In these sums the two spins have 0.14 and 0.73 states per eV and atom, with root-mean-square velocities of 7.50 and 2.78 × 10⁵ m/s. With one relaxation time, the current's spin polarisation is 17%, in favour of the majority spin."]}, "run_times": {"this_property": ["r²SCAN single point with band energies, 19 runs (5 atoms, 1,296 k-points, spin-polarised): from 18 s (bands at 407 k-points) to 28 s (bands at 323 k-points) on 16 vCPUs, summing to 6.9 min.", "BoltzTraP2, band interpolation and Boltzmann transport, 3 runs (5 atoms, 14 bands): from 34 s (323 irreducible k-points) to 53 s (2,295 irreducible k-points) on 4 vCPUs (Intel Xeon), summing to 2.0 min.", "BoltzTraP2, band interpolation and Boltzmann transport (5 atoms, 14 bands, 6,298 irreducible k-points): 1.9 min on 32 vCPUs (Intel Xeon).", "Together these used 3.0 vCPU-hours."]}}